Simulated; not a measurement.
{"series": "Ions by the loss of OH from MoCp₃₋ₙ(OH)ₙ, in the gas", "what_changes": "the number of Cp ligands that OH replaces, n", "about": "These values are gathered from the members' own records, and the series may have further members that aren't given here. A pair of members is compared in the methods that have both. The methods disagree on it if two put it in opposite orders, each by more than any stated margin, and it's otherwise too close to tell if one is within that margin. Signs are counted likewise. A percentage is null where the mean size is within the margin. Agreement between methods doesn't show that they're right.", "quantities": [{"quantity": "the threshold at 0 K of dissociative attachment, with the electron on what is lost, in eV", "methods_and_checks": ["A threshold is the least energy that an electron has to bring for the parts at rest, with no barrier or resonance calculated, and a negative one means that the step gives out energy. Single points in PySCF, in a triple-zeta basis with diffuse functions (quadruple zeta for CCSD(T)), on ωB97X-D3(BJ) structures, with a shared spin–orbit shift and, unless the value is vertical, zero-point energy. A member may never have been made. Each ion has the lowest form that any start reached. Other isomers weren't searched for, and may lie lower. Thresholds of attachment aren't checked against measurements."], "members": [{"member": "e⁻ + MoCp2(OH) → MoCp2 + OH⁻", "ωB97M-V": 1.43, "PBE0-D3(BJ)": 1.44, "r²SCAN-D4": 1.57, "B2GP-PLYP-D3(BJ)": 1.49}, {"member": "e⁻ + MoCp(OH)2 → MoCp(OH) + OH⁻", "note": "The methods disagree on the spin of MoCp(OH)2: the quartet is lower in PBE0-D3(BJ) and r²SCAN-D4, by up to 0.10 eV. The relaxed MoCp(OH)2 is taken as the doublet in every method.", "ωB97M-V": 2.06, "PBE0-D3(BJ)": 1.99, "r²SCAN-D4": 2.11, "B2GP-PLYP-D3(BJ)": 1.9, "CCSD(T)": 1.97}, {"member": "e⁻ + Mo(OH)3 → Mo(OH)2 + OH⁻", "ωB97M-V": 2.74, "PBE0-D3(BJ)": 2.77, "r²SCAN-D4": 2.79, "B2GP-PLYP-D3(BJ)": 2.73, "CCSD(T)": 2.67}], "agreement": {"margin": 0.05, "all methods": {"on_each_member's_sign": {"agree": 3, "disagree": 0}, "on_each_pair's_order": {"agree": 3, "disagree": 0}}, "PBE0-D3(BJ) against ωB97M-V": {"on_each_member's_sign": {"agree": 3, "disagree": 0}, "on_each_pair's_order": {"agree": 3, "disagree": 0}, "mean_difference": -0.01, "mean_absolute_difference_as_percent_of_the_mean_size": 1.8, "mean_absolute_difference_in_changes_between_members_as_percent_of_their_mean_size": 7.6}, "r²SCAN-D4 against ωB97M-V": {"on_each_member's_sign": {"agree": 3, "disagree": 0}, "on_each_pair's_order": {"agree": 3, "disagree": 0}, "mean_difference": 0.08, "mean_absolute_difference_as_percent_of_the_mean_size": 3.9, "mean_absolute_difference_in_changes_between_members_as_percent_of_their_mean_size": 6.9}, "B2GP-PLYP-D3(BJ) against ωB97M-V": {"on_each_member's_sign": {"agree": 3, "disagree": 0}, "on_each_pair's_order": {"agree": 3, "disagree": 0}, "mean_difference": -0.0367, "mean_absolute_difference_as_percent_of_the_mean_size": 3.7, "mean_absolute_difference_in_changes_between_members_as_percent_of_their_mean_size": 16.8}, "CCSD(T) against ωB97M-V": {"on_each_member's_sign": {"agree": 2, "disagree": 0}, "on_each_pair's_order": {"agree": 1, "disagree": 0}, "mean_difference": -0.08, "mean_absolute_difference_as_percent_of_the_mean_size": 3.3, "mean_absolute_difference_in_changes_between_members_as_percent_of_their_mean_size": 2.9}}}, {"quantity": "the threshold at 0 K of dissociative ionisation, in eV", "methods_and_checks": ["A threshold is the least energy that an electron has to bring for the parts at rest, with no barrier or resonance calculated, and a negative one means that the step gives out energy. Single points in PySCF, in a triple-zeta basis with diffuse functions (quadruple zeta for CCSD(T)), on ωB97X-D3(BJ) structures, with a shared spin–orbit shift and, unless the value is vertical, zero-point energy. A member may never have been made. Each ion has the lowest form that any start reached. Other isomers weren't searched for, and may lie lower. The check that follows covers only the members that are marked as within it. On 16 measured thresholds of dissociative ionisation (of halomethanes, three hydrides and three carbonyls), ωB97M-V is off by a mean of 0.25 eV (2.1%), which passes the limit of 3% that was set beforehand, as do its trends."], "members": [{"member": "e⁻ + MoCp2(OH) → MoCp2⁺ + OH + 2 e⁻", "ωB97M-V": 8.99, "PBE0-D3(BJ)": 8.82, "r²SCAN-D4": 9.02, "B2GP-PLYP-D3(BJ)": 9.13}, {"member": "e⁻ + MoCp(OH)2 → MoCp(OH)⁺ + OH + 2 e⁻", "note": "The methods disagree on the spin of MoCp(OH)2: the quartet is lower in PBE0-D3(BJ) and r²SCAN-D4, by up to 0.10 eV. The relaxed MoCp(OH)2 is taken as the doublet in every method.", "ωB97M-V": 9.95, "PBE0-D3(BJ)": 9.64, "r²SCAN-D4": 9.78, "B2GP-PLYP-D3(BJ)": 9.79, "CCSD(T)": 9.92}, {"member": "e⁻ + Mo(OH)3 → Mo(OH)2⁺ + OH + 2 e⁻", "ωB97M-V": 11.51, "PBE0-D3(BJ)": 11.43, "r²SCAN-D4": 11.42, "B2GP-PLYP-D3(BJ)": 11.43, "CCSD(T)": 11.47}], "agreement": {"margin": 0.05, "all methods": {"on_each_member's_sign": {"agree": 3, "disagree": 0}, "on_each_pair's_order": {"agree": 3, "disagree": 0}}, "PBE0-D3(BJ) against ωB97M-V": {"on_each_member's_sign": {"agree": 3, "disagree": 0}, "on_each_pair's_order": {"agree": 3, "disagree": 0}, "mean_difference": -0.187, "mean_absolute_difference_as_percent_of_the_mean_size": 1.8, "mean_absolute_difference_in_changes_between_members_as_percent_of_their_mean_size": 9.1}, "r²SCAN-D4 against ωB97M-V": {"on_each_member's_sign": {"agree": 3, "disagree": 0}, "on_each_pair's_order": {"agree": 3, "disagree": 0}, "mean_difference": -0.0767, "mean_absolute_difference_as_percent_of_the_mean_size": 1.0, "mean_absolute_difference_in_changes_between_members_as_percent_of_their_mean_size": 7.9}, "B2GP-PLYP-D3(BJ) against ωB97M-V": {"on_each_member's_sign": {"agree": 3, "disagree": 0}, "on_each_pair's_order": {"agree": 3, "disagree": 0}, "mean_difference": -0.0333, "mean_absolute_difference_as_percent_of_the_mean_size": 1.2, "mean_absolute_difference_in_changes_between_members_as_percent_of_their_mean_size": 11.9}, "CCSD(T) against ωB97M-V": {"on_each_member's_sign": {"agree": 2, "disagree": 0}, "on_each_pair's_order": {"agree": 1, "disagree": 0}, "mean_difference": -0.035, "mean_absolute_difference_as_percent_of_the_mean_size": 0.3, "mean_absolute_difference_in_changes_between_members_as_percent_of_their_mean_size": 0.6}}}, {"quantity": "the threshold at 0 K of dissociative attachment, with the electron on what remains, in eV", "methods_and_checks": ["A threshold is the least energy that an electron has to bring for the parts at rest, with no barrier or resonance calculated, and a negative one means that the step gives out energy. Single points in PySCF, in a triple-zeta basis with diffuse functions (quadruple zeta for CCSD(T)), on ωB97X-D3(BJ) structures, with a shared spin–orbit shift and, unless the value is vertical, zero-point energy. A member may never have been made. Each ion has the lowest form that any start reached. Other isomers weren't searched for, and may lie lower. Thresholds of attachment aren't checked against measurements."], "members": [{"member": "e⁻ + MoCp2(OH) → MoCp2⁻ + OH", "ωB97M-V": 2.68, "PBE0-D3(BJ)": 2.53, "r²SCAN-D4": 2.68, "B2GP-PLYP-D3(BJ)": 2.47}, {"member": "e⁻ + MoCp(OH)2 → MoCp(OH)⁻ + OH", "note": "The methods disagree on the spin of MoCp(OH)2: the quartet is lower in PBE0-D3(BJ) and r²SCAN-D4, by up to 0.10 eV. The relaxed MoCp(OH)2 is taken as the doublet in every method. In the reference determinant of B2GP-PLYP-D3(BJ), MoCp(OH)⁻ is a mixture of spins (⟨S²⟩ is 1.63, against 0.75 for a pure doublet), which makes B2GP-PLYP-D3(BJ) less sure. Its own record has more doubts.", "ωB97M-V": 3.45, "PBE0-D3(BJ)": 3.38, "r²SCAN-D4": 3.47, "B2GP-PLYP-D3(BJ)": 3.72, "CCSD(T)": 3.26}, {"member": "e⁻ + Mo(OH)3 → Mo(OH)2⁻ + OH", "note": "In the reference determinant of B2GP-PLYP-D3(BJ), Mo(OH)2⁻ is a mixture of spins (⟨S²⟩ is 4.06, against 3.75 for a pure quartet), which makes B2GP-PLYP-D3(BJ) less sure.", "ωB97M-V": 3.61, "PBE0-D3(BJ)": 3.76, "r²SCAN-D4": 3.88, "B2GP-PLYP-D3(BJ)": 3.75, "CCSD(T)": 3.59}], "agreement": {"margin": 0.05, "all methods": {"on_each_member's_sign": {"agree": 3, "disagree": 0}, "on_each_pair's_order": {"agree": 2, "disagree": 0, "too_close_to_tell": 1}}, "PBE0-D3(BJ) against ωB97M-V": {"on_each_member's_sign": {"agree": 3, "disagree": 0}, "on_each_pair's_order": {"agree": 3, "disagree": 0}, "mean_difference": -0.0233, "mean_absolute_difference_as_percent_of_the_mean_size": 3.8, "mean_absolute_difference_in_changes_between_members_as_percent_of_their_mean_size": 32.3}, "r²SCAN-D4 against ωB97M-V": {"on_each_member's_sign": {"agree": 3, "disagree": 0}, "on_each_pair's_order": {"agree": 3, "disagree": 0}, "mean_difference": 0.0967, "mean_absolute_difference_as_percent_of_the_mean_size": 3.0, "mean_absolute_difference_in_changes_between_members_as_percent_of_their_mean_size": 29.0}, "B2GP-PLYP-D3(BJ) against ωB97M-V": {"on_each_member's_sign": {"agree": 3, "disagree": 0}, "on_each_pair's_order": {"agree": 2, "disagree": 0, "too_close_to_tell": 1}, "mean_difference": 0.0667, "mean_absolute_difference_as_percent_of_the_mean_size": 6.4, "mean_absolute_difference_in_changes_between_members_as_percent_of_their_mean_size": 51.6}, "CCSD(T) against ωB97M-V": {"on_each_member's_sign": {"agree": 2, "disagree": 0}, "on_each_pair's_order": {"agree": 1, "disagree": 0}, "mean_difference": -0.105, "mean_absolute_difference_as_percent_of_the_mean_size": 3.0, "mean_absolute_difference_in_changes_between_members_as_percent_of_their_mean_size": 106.3}}}]}